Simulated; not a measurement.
{"formula": "FeSe3O9", "space_group": "Cc", "property": "altermagnetism and spin splitting", "method": {"name": "r²SCAN+U (U = 2.5 eV on Fe)", "program": "dft", "known_error": "Its classing of a given order agreed with a second analysis for all 137 antiferromagnets in our tests, and r²SCAN overstated the largest splitting by 40% in the one metal that we set against photoemission (Yang et al., arXiv:2405.12575)."}, "notes": ["These values belong to the calculated collinear order, which may well not be the real one, and another order would have others.", "The remaining notes are on the crystal's structure and ground state.", "In our tests on oxides, the gap in r²SCAN with a U missed measured ones by 0.5 eV on average, and was about as often too wide as too narrow.", "r²SCAN+U can choose the wrong magnetic order, or give one to a crystal that really has none."], "caution": "Some of these results are doubtful; see the notes after them.", "structure": {"cell": {"a": 14.088, "b": 6.277, "c": 10.263, "beta": 120.01}, "sites": [["Fe", "4a", 0, 0.2399, 0], ["Se", "4a", 0.107, 0.1056, 0.773], ["Se", "4a", 0.2435, 0.4863, 0.739], ["Se", "4a", 0.3907, 0.0489, 0.711], ["O", "4a", 0.0058, 0.1509, 0.8046], ["O", "4a", 0.0612, 0.0545, 0.5959], ["O", "4a", 0.1545, 0.3798, 0.7957], ["O", "4a", 0.1712, 0.3387, 0.1114], ["O", "4a", 0.2086, 0.0331, 0.3912], ["O", "4a", 0.273, 0.287, 0.6586], ["O", "4a", 0.3431, 0.4205, 0.3931], ["O", "4a", 0.4446, 0.0298, 0.8948], ["O", "4a", 0.4781, 0.1855, 0.684]], "relaxed_in": "r²SCAN+U (U = 2.5 eV on Fe)", "starting_structure": "a calculated one from the Alexandria database"}, "values": {"is_altermagnet": true, "largest_spin_moment_within_a_sphere_μB": 3.47, "wave_type": "d", "mean_splitting_in_the_top_1_eV_of_filled_states_eV": 0.004, "mean_splitting_in_the_bottom_1_eV_of_empty_states_eV": 0.029, "largest_splitting_in_those_filled_states_eV": 0.015, "is_clearly_below_other_sorts_of_order": false, "best_other_order_less_best_altermagnet_meV_per_magnetic_atom": 0.1}, "ground_state": {"method": "r²SCAN+U", "program": "dft", "energy_above_hull_meV_per_atom": 125, "magnetic_order": "antiferromagnetic"}, "notes_on_the_results": {"notes": ["In the calculated order, spins are opposed in all of the Fe–Fe pairs at 5.95 Å and in all at 6.08 Å. The real crystal's pattern can be another.", "It is an altermagnet, of d-wave type. No translation or inversion takes one spin's atoms to the other's, but a glide reflection does. So the two spins' bands are split, with a sign that changes across two surfaces through Γ. Of the orders that were searched, the best that isn't an altermagnet lies within 0.5 meV per Fe of it, which is too close to rank. That compares the best order of each sort on the structure and k-points of the search's rougher runs, and so leaves out what each gains by relaxing. An order that alternates from cell to cell is no altermagnet. For each of the 5 distinct ways to double the cell, the one that is most like this order was also run, with no atom moved from this order's own relaxed structure. The lowest of those, which alternates across the (100) planes, lies within 0.5 meV per Fe of it, which is too close to rank. The energy that is given for the best other order counts the lowest of the doubled cells too.", "The splittings leave out spin–orbit coupling, and are between each band and the same band of the other spin at its k-point. A mean splitting is over a mesh of 251 k-points that is skewed to keep off the planes where symmetry allows no splitting. The largest splitting found in the top 1 eV of the filled states is 0.015 eV, between −0.02 and −0.01 eV from the valence top, at the zone-boundary point k = (0.5, 0.5, 0). Bands are paired in order of energy, which understates a splitting where they cross. Here k is in the reciprocal axes of the conventional cell.", "The remaining notes are on the crystal's structure and ground state.", "Another structure of this formula, one from the Materials Project in space group P2_1/c, lies 69 meV per atom below the crystal."]}, "run_times": {"this_property": ["r²SCAN+U single point with band energies (26 atoms, 100 k-points, bands at 125 k-points, spin-polarised): 4.0 min on 16 vCPUs (Intel Xeon).", "r²SCAN+U single point, 6 runs (spin-polarised): from 73 s (26 atoms, 80 k-points) to 2.3 min (52 atoms, 40 k-points) on 16 vCPUs (Intel Xeon), summing to 12 min.", "Together these used 4.2 vCPU-hours."]}}